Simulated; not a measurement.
{"formula": "BaSr2CdO4", "space_group": "Cmcm", "property": "refractive index and optical absorption", "method": {"name": "r²SCAN by independent particles, moved to HSE06's gap, without excitons, local fields, phonons or spin–orbit coupling", "program": "dft", "known_error": "In our tests on 54 crystals with direct gaps over 1.2 eV, it missed the refractive index measured below the gap by 3% on average, while Abbe numbers were about a quarter too high, and absorption near the edge was often only half the measured."}, "notes": ["The onsets share the error of HSE06's gap. In our tests on 31 oxides and halides of Zn, Cd, Ga, In, Ge, Sn or Sb, HSE06's gap was nearly always narrower than the measured one, by 0.55 eV on average.", "The remaining notes are on the crystal's structure and ground state.", "The gap in r²SCAN is typically 20 to 30% too narrow, by our tests."], "structure": {"cell": {"a": 3.659, "b": 12.376, "c": 12.606}, "sites": [["Ba", "4c", 0, 0.1165, 0.25], ["Sr", "8f", 0, 0.3712, 0.0405], ["Cd", "4c", 0, 0.851, 0.25], ["O", "4a", 0, 0, 0], ["O", "4c", 0, 0.4507, 0.25], ["O", "8f", 0, 0.2634, 0.6205]], "relaxed_in": "r²SCAN", "starting_structure": "a calculated one from the Alexandria database"}, "values": {"refractive_index_at_long_wavelengths": 1.92, "electronic_permittivity": 3.67, "refractive_index_at_589_nm": 1.96, "refractive_index_at_589_nm_by_polarisation": {"along a": 1.97, "along b": 1.98, "along c": 1.94}, "birefringence_at_long_wavelengths": 0.037, "birefringence_at_589_nm": 0.037, "abbe_number": 25, "onset_of_direct_absorption_at_1_per_μm_eV": 3.68, "onset_above_band_gap_eV": 0.05, "onset_of_direct_absorption_at_10_per_μm_eV": 4.59, "direct_absorption_at_589_nm_per_μm": 0, "efficiency_of_an_ideal_solar_cell_0.5_μm_thick_by_direct_absorption_percent": 0.6}, "ground_state": {"method": "r²SCAN", "program": "dft", "energy_above_hull_meV_per_atom": 65, "magnetic_order": "none"}, "notes_on_the_results": {"notes": ["Every transition is moved up by 0.92 eV, which makes the least direct gap 3.64 eV, as in HSE06. That is also its band gap.", "The transition across r²SCAN's least direct gap, at Γ, is allowed: its Kane energy 2|p|²/m is 1.14 eV, as a mean over polarisations (3.4 along a, 0.00 along b and 0.00 along c). Another strong transition lies only 0.07 eV higher, and isn't counted.", "Some polarisation reaches 1 per μm at 3.65 eV, and at 3.74 eV all of them do, a spread of 0.10 eV. By axis, it is first reached at 3.65 eV along a, 3.74 eV along b and 3.69 eV along c.", "Up to 11 eV, the mean ε₂, smoothed by 0.1 eV, has a peak of 4.4 at 8.1 eV."]}, "run_times": {"this_property": ["HSE06 single point with band energies (16 atoms, 40 k-points, bands at 3 k-points): 49 s on 16 vCPUs (Intel Xeon).", "r²SCAN single point with independent-particle optics (16 atoms, 80 k-points, 40-point k-mesh for the optics, 161 bands, k·p interpolation between the k-points): 79 s on 4 vCPUs (Intel Xeon).", "r²SCAN single point with independent-particle optics (16 atoms, 80 k-points, 1 k-point for the optics, 58 empty bands): 26 s on 4 vCPUs (Intel Xeon).", "Together these used 20 vCPU-minutes."]}}